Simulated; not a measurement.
{"material": "ZrIr₃ on GaAs(001)", "family": "metallic compounds on III–V and II–VI semiconductors", "design": {"semiconductor": "GaAs", "face": "(001)", "contact": "ZrIr3"}, "name": "ZrIr₃ on GaAs(001)", "semiconductor": "GaAs", "semiconductor_face": "(001)", "contact": "ZrIr3", "contact_structure": "relaxed from COD 1523584", "contact_space_group": "Pm-3m", "spin": "none, so any magnetic order is left out", "terminating_element": null, "segregated_element": null, "method": "Periodic cells of alternating semiconductor and contact, each with two interfaces and its own orientation of the contact, which takes the strain. The learned potential PET-MAD chose each cell's endings and arrangement. Our DFT code then relaxed all but the semiconductor's middle in r²SCAN (PAW, 480 eV). A barrier joins r²SCAN's Fermi level to the bulk's HSE06 band edges through the electrostatic potential in that middle, with spin–orbit coupling in the valence edge. It and the interface energy are means of the cell's two interfaces. The interface energy is against the bulk semiconductor and the strained contact, whose strain energy is the learned potential's, at the chemical potentials given, which are in the middle of any range that is left free, and against the pure element for any added atoms. That with no reservoir has each cell at the potentials that favour it least, of those that the two crystals allow. A relaxation has settled once its forces are under 0.12 eV/Å and the next step promises under 0.03 eV, or once they are under 0.35 eV/Å and two steps have gained under 0.03 eV.", "check_against_measurements": {"summary": "This method failed its comparison with measurements on such contacts. Against 47 published barriers of cleanly laid contacts on III–V crystals, nearly all pure metals and two on an antimony-covered face, it was 0.30 eV off (root mean square), and 0.19 eV too low on average. The difference between two contacts on one crystal was 0.22 eV off, which is worse than the 0.17 eV of predicting none, though the difference between two semiconductors under one metal did beat that. These compounds, the ordered alloys and interface energies are unchecked. So these values are this method's, and aren't known to be a real contact's.", "properties": {}}, "notes": ["with one cell, the barrier is that of the arrangement found, and another search could give a different one", "arsenic's chemical potential is against its layers as r²SCAN relaxed them, which lie much further apart than in grey arsenic", "every interface is clean and at 0 K; the search lets the outer 3 to 4 Å of each crystal mix, which for a reactive metal can take up most or all of the contact, as that may be only 11 Å thick", "the search is short and can miss the lowest arrangement, and the barriers have no image lowering or band bending", "the k-mesh is shifted to leave out the zone's centre, so states at a band's very edge aren't sampled; a negative barrier means that the Fermi level lies in the band, and its size is rough", "VASP supplied the band edges' small steps from the k-mesh to the true extrema, and the spin–orbit shift"], "electron_barrier_eV": 0.25, "hole_barrier_eV": 0.97, "hse06_band_gap_eV": 1.23, "interface_energy_J_per_m2": 0.34, "interface_energy_with_no_reservoir_J_per_m2": 1.12, "values_are": "means over the cells", "cells_without_a_result": 0, "barrier_standard_error_eV": 0.14, "barrier_standard_error_is": "from the 0.14 eV by which such a contact's cells usually scatter", "chemical_potentials_against_the_elements_eV": {"Ga": -0.45, "As": -0.45, "Zr": -1.61, "Ir": -0.54}, "cells": [{"contact_face": "(100)", "contact_strains_percent": [1.4, 1.4], "area_angstrom2": 64.3, "formula": "As36Ga34Ir38Zr16", "electron_barrier_eV": 0.25, "hole_barrier_eV": 0.97, "interface_energy_J_per_m2": 0.34, "k_mesh": [4, 4, 1], "largest_force_eV_per_angstrom": 0.098, "relaxation_settled": true, "thickest_mixed_layer_angstrom": 0.6, "contact_atoms": 54, "contact_atoms_over_3.6_angstrom_from_the_semiconductors": 30, "structure_from_the_learned_potential": {"lattice_angstrom": [[8.019, 0.0, 0.0], [0.0, 8.019, 0.0], [1.995, -1.992, 38.243]], "species": ["Ir", "Ir", "Ir", "Ir", "Ir", "Ir", "Ir", "Ir", "Ga", "Zr", "Zr", "Zr", "Zr", "Ir", "Ir", "Ir", "As", "As", "As", "As", "Ga", "Ga", "Ga", "Ga", "As", "As", "As", "As", "Ga", "Ga", "Ga", "Ga", "As", "As", "As", "As", "Ga", "Ga", "Ga", "Ga", "As", "As", "As", "As", "Ga", "Ga", "Ga", "Ga", "As", "As", "As", "As", "Ga", "Ga", "Ga", "Ga", "As", "As", "As", "As", "Ga", "Ga", "Ga", "Ga", "As", "As", "As", "As", "Ga", "Ga", "Ga", "Ga", "As", "As", "As", "As", "Ga", "Ga", "Ga", "Ga", "As", "As", "As", "As", "Ir", "Ir", "Ir", "Zr", "Zr", "Zr", "Zr", "Ga", "Ir", "Ir", "Ir", "Ir", "Ir", "Ir", "Ir", "Ir", "Zr", "Zr", "Zr", "Zr", "Ir", "Ir", "Ir", "Ir", "Ir", "Ir", "Ir", "Ir", "Ir", "Ir", "Ir", "Ir", "Zr", "Zr", "Zr", "Zr", "Ir", "Ir", "Ir", "Ir"], "cartesian_positions_angstrom": [[4.015, 1.926, -15.21], [4.015, 6.075, -15.209], [2.01, 8.01, -15.198], [6.025, 8.009, -15.198], [1.953, 3.999, -15.164], [6.079, 4.0, -15.163], [0.006, 1.998, -15.138], [0.005, 6.004, -15.137], [4.017, 4.0, -13.715], [2.016, 1.947, -13.316], [6.013, 1.946, -13.314], [2.017, 6.051, -13.315], [6.012, 6.052, -13.314], [8.023, 8.011, -13.213], [4.013, 8.01, -13.193], [0.005, 4.001, -13.171], [0.002, 5.996, -11.461], [0.002, 2.014, -11.461], [4.011, 1.796, -11.394], [4.011, 6.213, -11.391], [6.013, 1.98, -9.92], [2.008, 6.031, -9.919], [2.009, 1.978, -9.92], [6.013, 6.034, -9.919], [6.004, 4.006, -8.553], [2.018, 4.004, -8.552], [1.98, 8.015, -8.498], [6.042, 8.016, -8.498], [0.0, 4.007, -7.111], [4.011, 4.008, -7.089], [4.011, -0.002, -7.094], [0.001, -0.002, -7.049], [4.01, 6.014, -5.688], [4.01, 2.001, -5.688], [8.02, 5.998, -5.682], [8.02, 2.015, -5.682], [6.015, 2.005, -4.253], [6.015, 6.015, -4.253], [2.005, 2.005, -4.253], [2.005, 6.015, -4.253], [6.015, 4.01, -2.835], [6.015, 0.0, -2.835], [2.005, 4.01, -2.835], [2.005, 0.0, -2.835], [0.0, 0.0, -1.418], [0.0, 4.01, -1.418], [4.01, 0.0, -1.418], [4.01, 4.01, -1.418], [0.0, 2.005, 0.0], [0.0, 6.015, 0.0], [4.01, 2.005, 0.0], [4.01, 6.015, 0.0], [2.005, 6.015, 1.418], [2.005, 2.005, 1.418], [6.015, 6.015, 1.418], [6.015, 2.005, 1.418], [2.005, 0.0, 2.835], [2.005, 4.01, 2.835], [6.015, 0.0, 2.835], [6.015, 4.01, 2.835], [4.01, 4.01, 4.253], [4.01, 0.0, 4.253], [8.019, 4.01, 4.253], [8.019, 0.0, 4.253], [4.011, 6.014, 5.687], [3.998, 2.005, 5.682], [8.017, 6.014, 5.687], [8.03, 2.005, 5.682], [6.013, 2.007, 7.054], [2.004, 6.018, 7.087], [6.013, 6.017, 7.094], [2.003, 2.009, 7.108], [6.015, 0.024, 8.502], [6.015, 3.989, 8.502], [2.004, 8.011, 8.548], [2.006, 4.023, 8.55], [4.027, 8.02, 9.917], [4.029, 4.012, 9.918], [8.001, 8.019, 9.918], [8.001, 4.01, 9.918], [7.823, 6.014, 11.4], [4.194, 6.017, 11.401], [3.991, 2.005, 11.461], [0.012, 2.005, 11.462], [2.002, 2.004, 13.17], [6.01, 6.016, 13.194], [6.012, 2.007, 13.21], [7.967, -0.003, 13.314], [7.966, 4.015, 13.315], [4.056, 0.0, 13.315], [4.056, 4.014, 13.315], [2.004, 6.016, 13.68], [0.001, 2.006, 15.138], [4.005, 2.007, 15.138], [2.001, 0.054, 15.158], [2.001, 3.959, 15.157], [6.011, 4.01, 15.195], [6.012, 0.004, 15.195], [7.953, 6.016, 15.205], [4.07, 6.016, 15.207], [-0.003, 0.015, 17.181], [-0.002, 4.001, 17.181], [4.001, 0.015, 17.181], [4.0, 4.002, 17.182], [2.0, 2.006, 17.159], [2.0, 6.015, 17.108], [6.009, 2.006, 17.15], [6.01, 6.015, 17.174], [2.0, -0.004, 19.113], [2.0, 4.018, 19.113], [6.01, 0.008, 19.124], [6.01, 4.008, 19.123], [-0.009, 2.007, 19.127], [0.001, 6.017, 19.116], [4.013, 2.008, 19.127], [4.002, 6.017, 19.116], [0.005, 0.007, 21.058], [0.005, 4.011, 21.058], [3.992, 0.007, 21.058], [3.991, 4.011, 21.059], [1.999, 2.006, 21.084], [1.998, 6.016, 21.095], [6.009, 2.007, 21.139], [6.008, 6.016, 21.069]]}, "structure_relaxed_in_r2scan": {"lattice_angstrom": [[8.019, 0.0, 0.0], [0.0, 8.019, 0.0], [1.995, -1.998, 38.194]], "species": ["Ir", "Ir", "Ir", "Ir", "Ir", "Ir", "Ir", "Ir", "Ga", "Zr", "Zr", "Zr", "Zr", "Ir", "Ir", "Ir", "As", "As", "As", "As", "Ga", "Ga", "Ga", "Ga", "As", "As", "As", "As", "Ga", "Ga", "Ga", "Ga", "As", "As", "As", "As", "Ga", "Ga", "Ga", "Ga", "As", "As", "As", "As", "Ga", "Ga", "Ga", "Ga", "As", "As", "As", "As", "Ga", "Ga", "Ga", "Ga", "As", "As", "As", "As", "Ga", "Ga", "Ga", "Ga", "As", "As", "As", "As", "Ga", "Ga", "Ga", "Ga", "As", "As", "As", "As", "Ga", "Ga", "Ga", "Ga", "As", "As", "As", "As", "Ir", "Ir", "Ir", "Zr", "Zr", "Zr", "Zr", "Ga", "Ir", "Ir", "Ir", "Ir", "Ir", "Ir", "Ir", "Ir", "Zr", "Zr", "Zr", "Zr", "Ir", "Ir", "Ir", "Ir", "Ir", "Ir", "Ir", "Ir", "Ir", "Ir", "Ir", "Ir", "Zr", "Zr", "Zr", "Zr", "Ir", "Ir", "Ir", "Ir"], "cartesian_positions_angstrom": [[4.013, 1.93, -15.194], [4.013, 6.079, -15.193], [1.997, 8.014, -15.152], [6.027, 8.015, -15.152], [1.961, 4.005, -15.161], [6.064, 4.005, -15.161], [0.003, 2.003, -15.11], [0.003, 6.007, -15.11], [4.013, 4.004, -13.728], [2.017, 1.967, -13.316], [6.008, 1.966, -13.316], [2.018, 6.044, -13.316], [6.007, 6.044, -13.316], [8.022, 8.015, -13.171], [4.013, 8.015, -13.196], [0.002, 4.005, -13.143], [0.003, 6.008, -11.441], [0.003, 2.004, -11.441], [4.012, 1.804, -11.378], [4.012, 6.211, -11.377], [6.02, 1.977, -9.944], [2.004, 6.038, -9.943], [2.004, 1.977, -9.943], [6.02, 6.039, -9.943], [6.008, 4.008, -8.554], [2.013, 4.008, -8.554], [1.977, 8.018, -8.497], [6.045, 8.018, -8.497], [0.001, 4.008, -7.13], [4.011, 4.008, -7.114], [4.011, -0.002, -7.114], [0.001, -0.001, -7.058], [4.01, 6.014, -5.682], [4.01, 2.004, -5.682], [8.02, 5.997, -5.671], [8.02, 2.021, -5.67], [6.015, 2.005, -4.253], [6.015, 6.015, -4.253], [2.005, 2.005, -4.253], [2.005, 6.015, -4.253], [6.015, 4.01, -2.835], [6.015, 0.0, -2.835], [2.005, 4.01, -2.835], [2.005, 0.0, -2.835], [0.0, 0.0, -1.418], [0.0, 4.01, -1.418], [4.01, 0.0, -1.418], [4.01, 4.01, -1.418], [0.0, 2.005, 0.0], [0.0, 6.015, 0.0], [4.01, 2.005, 0.0], [4.01, 6.015, 0.0], [2.005, 6.015, 1.418], [2.005, 2.005, 1.418], [6.015, 6.015, 1.418], [6.015, 2.005, 1.418], [2.005, 0.0, 2.835], [2.005, 4.01, 2.835], [6.015, 0.0, 2.835], [6.015, 4.01, 2.835], [4.01, 4.01, 4.253], [4.01, 0.0, 4.253], [8.019, 4.01, 4.253], [8.019, 0.0, 4.253], [4.008, 6.015, 5.684], [3.991, 2.005, 5.672], [8.018, 6.015, 5.684], [8.035, 2.005, 5.672], [6.012, 2.006, 7.059], [2.003, 6.016, 7.117], [6.012, 6.016, 7.117], [2.003, 2.006, 7.134], [6.011, 0.032, 8.499], [6.011, 3.98, 8.499], [2.001, 8.013, 8.559], [2.001, 4.019, 8.56], [4.034, 8.024, 9.949], [4.034, 4.007, 9.949], [7.988, 8.024, 9.95], [7.988, 4.008, 9.949], [7.806, 6.016, 11.381], [4.211, 6.016, 11.381], [4.002, 2.006, 11.451], [-0.004, 2.006, 11.451], [1.998, 2.006, 13.154], [6.008, 6.016, 13.205], [6.008, 2.007, 13.18], [7.984, -0.013, 13.327], [7.984, 4.026, 13.326], [4.032, -0.013, 13.326], [4.032, 4.026, 13.326], [1.998, 6.016, 13.748], [-0.004, 2.007, 15.12], [4.0, 2.007, 15.119], [1.998, 0.053, 15.177], [1.998, 3.961, 15.177], [6.008, 4.0, 15.161], [6.008, 0.013, 15.161], [7.939, 6.016, 15.209], [4.077, 6.016, 15.209], [-0.01, 0.016, 17.172], [-0.01, 3.998, 17.172], [4.007, 0.016, 17.172], [4.006, 3.997, 17.172], [1.998, 2.007, 17.169], [1.998, 6.016, 17.106], [6.008, 2.007, 17.139], [6.008, 6.017, 17.18], [1.998, -0.008, 19.11], [1.998, 4.022, 19.11], [6.008, 0.011, 19.116], [6.008, 4.003, 19.116], [-0.018, 2.007, 19.097], [0.002, 6.017, 19.092], [4.013, 2.007, 19.097], [3.993, 6.017, 19.092], [0.007, -0.0, 21.035], [0.007, 4.015, 21.035], [3.989, -0.0, 21.036], [3.989, 4.015, 21.036], [1.998, 2.007, 21.037], [1.998, 6.017, 21.067], [6.008, 2.007, 21.1], [6.008, 6.017, 21.026]]}}], "notes_on_the_results": {"notes": ["the search could add or remove atoms at the chemical potentials given, as if from a reservoir, and the interface energy includes what that gained; had the two crystals been their only source, with pure elements left over, the same cells would give 1.12 J/m², or less if those elements reacted in turn", "the calculated gap is 0.2 to 0.4 eV narrower than the measured one"]}, "run_times": ["structure search with the learned potential PET-MAD, 3 runs (113 to 153 atoms): 748 to 1,129 s each on 16 vCPUs (AMD EPYC).", "r²SCAN relaxation in our DFT code (124 atoms): 173 s on 16 vCPUs (Intel Xeon).", "r²SCAN single point in our DFT code (124 atoms): 739 s on 16 vCPUs (AMD EPYC)."]}